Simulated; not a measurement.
{"material": "amorphous As₃₉Ge₆Te₅₅", "nominal_atomic_percent": {"As": 39.0, "Ge": 6.0, "Te": 55.0}, "how_its_cells_were_made": "A learned potential (a NEP) cooled 6 melts of about 100 atoms (starting temperature 1200 K) at 0.7 K/ps, under 0.3 GPa, and another, PET-MAD, annealed them. VASP, in r²SCAN+rVV10 without spin, then relaxed each glass's atoms and volume at 0 K. The melts were cooled under a load, which was chosen to bring six trial glasses near their measured densities. So fast a quench leaves more disorder than a real glass has, and the composition may really crystallise or unmix.", "cell": "Number 5 of 6. One cell's values scatter about the glass's.", "atoms_in_the_cell": {"As": 38, "Ge": 6, "Te": 54}, "structure": {"method": "A learned potential's quench, last relaxed in r²SCAN+rVV10 by our DFT code.", "cubic_cell_side_angstrom": 14.694, "positions_angstrom": {"As": [[9.21, 5.54, 6.72], [6.3, 2.24, 12.04], [6.28, 8.32, 10.72], [2.18, 0.96, 3.83], [11.89, 3.58, 2.85], [0.37, 11.31, 6.48], [3.7, 5.73, 7.16], [12.41, 9.68, 11.74], [6.24, 7.92, 6.19], [5.66, 13.66, 13.06], [1.19, 6.99, 4.25], [4.6, 6.71, 9.98], [11.12, 11.65, 12.65], [8.57, 1.78, 12.84], [1.99, 10.69, 0.32], [3.05, 0.84, 6.15], [4.21, 5.74, 12.24], [5.09, 2.27, 5.96], [12.75, 5.67, 13.65], [12.95, 12.76, 3.81], [8.1, 13.49, 2.42], [3.38, 7.76, 13.41], [1.57, 2.61, 7.12], [9.17, 10.53, 11.56], [8.8, 1.14, 6.83], [9.95, 7.91, 6.41], [12.65, 3.36, 14.59], [10.63, 9.23, 10.0], [11.46, 0.06, 3.64], [6.07, 0.07, 10.86], [11.27, 10.99, 4.33], [6.63, 5.62, 12.59], [2.41, 13.02, 0.89], [14.38, 3.71, 3.1], [5.14, 9.42, 13.84], [13.17, 5.46, 6.08], [5.12, 1.21, 13.99], [8.15, 8.89, 4.95]], "Ge": [[3.4, 6.69, 0.93], [11.74, 7.1, 4.87], [4.68, 13.39, 3.96], [12.69, 4.09, 9.98], [7.04, 7.8, 13.69], [6.55, 4.66, 0.18]], "Te": [[2.38, 12.22, 12.89], [0.24, 2.54, 0.76], [6.95, 5.52, 5.4], [8.46, 2.6, 4.53], [13.34, 9.14, 4.5], [14.02, 10.72, 0.46], [0.28, 1.13, 8.91], [9.48, 8.59, 13.37], [11.67, 3.39, 5.48], [8.19, 5.61, 9.12], [0.88, 6.61, 1.61], [3.77, 10.22, 7.69], [12.2, 6.14, 8.43], [7.66, 11.21, 6.18], [14.46, 1.55, 4.62], [12.03, 1.87, 8.77], [4.87, 10.44, 11.38], [7.62, 8.45, 8.5], [3.67, 3.47, 8.59], [13.39, 13.31, 6.35], [0.43, 3.78, 10.87], [1.96, 13.01, 3.81], [10.68, 10.27, 1.86], [2.99, 5.07, 4.68], [2.86, 1.67, 12.78], [1.38, 6.77, 7.74], [14.11, 14.29, 12.71], [8.0, 10.9, 1.83], [4.1, 4.17, 0.95], [11.98, 1.41, 12.87], [5.0, 12.6, 1.39], [13.96, 13.45, 0.67], [9.12, 13.0, 9.29], [2.08, 12.31, 8.23], [7.37, 6.81, 1.45], [9.04, 2.66, 9.06], [11.04, 5.15, 11.75], [6.07, 1.64, 3.54], [10.28, 14.4, 1.31], [8.24, 13.89, 13.44], [6.37, 0.3, 7.15], [2.41, 9.32, 3.76], [8.32, 2.78, 0.62], [0.19, 6.19, 12.27], [3.51, 0.33, 10.39], [14.42, 10.7, 10.45], [11.38, 13.6, 10.86], [9.44, 13.41, 4.75], [11.28, 6.12, 2.49], [4.75, 8.19, 2.62], [13.75, 9.52, 7.95], [10.91, 11.11, 8.16], [2.49, 8.29, 9.88], [5.05, 10.89, 5.07]]}}, "density": {"method": "The volume that VASP's r²SCAN+rVV10 gave after the learned potential's quench.", "known_error": "It was about 4% under the measured density in 32 chalcogenide glasses and films.", "g_per_cm3": 5.32}, "thermal_conductivity": {"method": "Calculated by the harmonic theory of Allen and Feldman, in r²SCAN+rVV10 without spin, by our plane-wave PAW DFT code. That relaxed the cell's atoms again at its volume, to 0.003 eV/Å, and found its force constants by perturbation theory, at 300 eV and Γ. They were interpolated to 4×4×4 wavevectors, with the long-ranged forces of the Born charges. A mode's diffusivity sums its couplings to the others by the heat flux, and we gave that sum's delta function a Gaussian's standard deviation of 0.32 meV, which is four spacings of the lower half of the modes. The modes have Bose–Einstein statistics, and the structure is frozen at every temperature. Anharmonicity, the long free paths of sound waves, any electrons' heat and a film's interfaces are left out.", "known_error": "It usually reads low, and it failed its check on changes. For about 35 chalcogenide glasses and films at room temperature, it gave a median of about 0.75 of the measured value, and 0.6 to 1.15 for eight in ten. Most bulk selenides read about 0.7, as did Ge₂Sb₂Te₅, the best-measured film, while one laboratory's films and two Te-rich glasses mostly read high. It followed the changes among bulk Ge–Ga–Se glasses, but among like tellurides it did worse than assuming none. Other temperatures are unchecked, and many such glasses soften or crystallise below 600 K.", "at_300_k_w_per_m_k": 0.12, "along_x_y_and_z_at_300_k_w_per_m_k": [0.13, 0.112, 0.118], "by_temperature_w_per_m_k": {"100 K": 0.113, "150 K": 0.117, "200 K": 0.119, "250 K": 0.12, "300 K": 0.12, "400 K": 0.121, "500 K": 0.121, "600 K": 0.121}}, "dielectric_response": {"method": "Perturbation theory in r²SCAN+rVV10 by our DFT code, on one shifted k-point, with the ions' part from the harmonic modes at Γ. One soft mode can dominate that part in a cell.", "known_error": "These weren't checked against measurements, and defect levels in a quenched cell's gap can inflate them. In 99 chalcogenide cells the electronic constant was a median 6% above that of a method in VASP, and the static one 9%. In this cell, the program warned that the k-points may be too few for this response.", "electronic_dielectric_constant": 15.2, "static_dielectric_constant": 25.3, "mean_born_charges_e": {"As": 0.68, "Ge": 2.06, "Te": -0.71}}, "run_times": ["r²SCAN+rVV10 relaxation, perturbation theory with a field and Allen–Feldman sums in our DFT code (98 atoms): 1,271 s on 16 vCPUs (AMD EPYC)."]}